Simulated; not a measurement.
{"formula": "AgInW2O8", "space_group": "P2/c", "property": "point defect", "of": {"defect": "Nb on W's site"}, "method": {"name": "HSE06 supercell at one k-point, with the atoms held where r²SCAN left them after a search in PBEsol, and corrected for its size", "program": "VASP 6.6.1, with our DFT code for the band gap and the permittivities, and pydefect 0.10.1 for the correction", "known_error": "Only two deep acceptors' levels were checked, which were 0.06 and 0.13 eV deeper than measured; it binds localised holes less deeply than our study in r²SCAN, by up to 2 eV in the widest gaps."}, "notes": ["Charges from +1 to −1 were calculated, in a supercell of 96 atoms whose images lie 11.6 Å apart. There, at one mean-value k-point, away from Γ, VASP relaxed eight defect structures with PBEsol, and then, with r²SCAN, the best at each charge that the defect held. A relaxation stops, often at its first step in the second functional, once it is predicted to gain under 4 meV more in the first or 8 meV in the second, and that gain is counted. One that runs out of steps may have up to 50 meV left. The size correction (after Kumagai and Oba) uses a static permittivity of 11.0 to 17.4 by axis.", "Where Nb has a partly filled d or f shell, its levels are less sure, since its structures and spins come from semilocal functionals, and a hybrid too can misplace such a shell.", "Only the nearest neighbours are listed, so longer bonds may be left out.", "In such a compound of W, HSE06's gap may be too wide as well as too narrow, and the levels' depths err with it.", "The remaining notes are on the crystal's structure and ground state.", "r²SCAN puts Cu's and Ag's filled d levels too high, so such a compound's gap is typically 0.8 to 1.5 eV too narrow, and can close."], "caution": "Some of these results are doubtful; see the notes after them.", "structure": {"cell": {"a": 10.271, "b": 5.84, "c": 5.039, "beta": 90.84}, "sites": [["Ag", "2e", 0, 0.186, 0.25], ["In", "2f", 0.5, 0.1858, 0.25], ["W", "4g", 0.2597, 0.3223, 0.7549], ["O", "4g", 0.1476, 0.1319, 0.6197], ["O", "4g", 0.1714, 0.4051, 0.0622], ["O", "4g", 0.369, 0.3961, 0.4514], ["O", "4g", 0.3847, 0.1234, 0.8963]], "relaxed_in": "r²SCAN", "starting_structure": "a calculated one from the Materials Project"}, "values": {"host_band_gap_eV": 3.52, "stable_charges": [0, -1], "further_charges_may_be_stable": true, "transition_levels": [{"charges": "0/-1", "above_valence_band_eV": 0.68, "below_conduction_band_eV": 2.84}]}, "ground_state": {"method": "r²SCAN", "program": "our DFT code", "energy_above_hull_meV_per_atom": 0, "magnetic_order": "none"}, "notes_on_the_results": {"notes": ["VASP then ran HSE06 on three of the defect's structures and on the perfect cell, with the atoms held. Those are the states that were stable in r²SCAN or might become so, with any other spin that lay lowest in PBEsol but that neither of the two could hold, and the hybrid hasn't tested any other charge. The valence-band top is the perfect cell's highest level, moved by r²SCAN's step from its k-point to the true top, and the gap of 3.5 eV is HSE06's by our DFT code. These values leave out spin–orbit coupling, which narrows the ground state's gap by 0.08 eV.", "As the Fermi level rises through the gap, the defect's charge goes from 0 to −1. (0/−1) lies 0.68 eV above the valence-band top and 2.84 eV below the conduction-band bottom. No positive state was found to be stable in the gap (but no starting structure put a second hole into the first one's distortion).", "Counting from the valence-band top, the study from r²SCAN's energies, in the same gap, has (0/−1) at 0.96 eV. That study's energy at a charge of 0 isn't plain r²SCAN's, whose self-interaction tends to spread a carrier. The trapped hole's energy is taken from its orbital, as calculated in the same structure without that carrier.", "At a charge of −1, it has 5 O at 1.80 to 2.17 Å, where W had 5 O at 1.73 to 2.07 Å. At a charge of 0, with one unpaired electron and 52% of the atoms' spin on one Ag, it has 5 O at 1.85 to 2.17 Å, where W had 5 O at 1.73 to 2.07 Å.", "At a charge of 0, HSE06 leaves a force of 1.0 eV/Å, net of any in the perfect cell, on an atom, so that state might gain up to some tenths of an eV by relaxing. With self-interaction taken out, the study in r²SCAN traps a hole 0.96 eV from the valence-band top, at a charge of 0. Methods can differ by half an eV or more on such a carrier, even on one structure.", "Another form of this crystal is 3 meV per atom lower, so this one may be unstable to a distortion that this supercell can't hold."]}, "run_times": {"this_property": ["Our DFT code, r²SCAN single point (24 atoms, 36 k-points): 15 s on 4 vCPUs (AMD EPYC).", "Our DFT code, HSE06 single point with band energies (24 atoms, 36 k-points, bands at 6 k-points): 3.8 min on 16 vCPUs (AMD EPYC).", "Our DFT code, r²SCAN single point with band energies (24 atoms, 64 k-points, bands at 4 k-points): 21 s on 4 vCPUs (AMD EPYC).", "Our DFT code, r²SCAN DFPT Γ-point phonons, permittivity and Born charges with their ground state (24 atoms, 48 k-points, further k-points of its own for the field's response): 87 s on 16 vCPUs (AMD EPYC).", "pydefect, finite-size charge corrections, 18 runs: 2 to 4 s each on 4 vCPUs, summing to 51 s.", "Its runs, timed or not, include those on the perfect crystal, and the semilocal search for the defect's structures."]}}